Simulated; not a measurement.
{"formula": "RbRh(SeO4)2", "space_group": "R-3", "property": "orbital make-up of the electronic states", "method": {"name": "r²SCAN, with Löwdin's projections of the states", "program": "our DFT code", "known_error": "In our tests on 61 crystals, our DFT code and VASP agreed within 0.05 eV on a centre and 1 point on a share nine times in ten, but another choice of orbitals often changes a share by 10 to 60% of itself, and typically moves a centre by 0.1 eV, or by 0.3 for an early metal's d and 0.7 for a metal's p."}, "notes": ["Our DFT code projects the states on free atoms' orbitals, made orthogonal by Löwdin's method, and our own script averages over energy, so counts and shares are approximate.", "A shell's centre is the mean energy of the middle 80% of its filled states, over all its element's atoms, and its marks are the means around their 10% and 90% points. Its count includes its share of the bonds, so a formally empty shell has one too.", "What a shell has below the lowest energy that is counted, as in the 2s bands of N, O and F, is left out, so its count can be short.", "Energies are from the valence-band top, and states are counted down to −12 eV, or −17 for Rb 4p. A shell may have gaps between its marks, so its centre is a mean and needn't be a level. Weight in a distant band can pull a mark far out, and the centre too.", "The shares of the highest filled and the lowest empty state are means over any states that are degenerate with them. Those within 0.3 eV can differ, since a flatter band nearby can outweigh that state.", "The rest of the states lies in shells that aren't named, such as most elements' outer s, or in no orbital, as between the atoms. Most metals' empty p shells aren't projected on, so their neighbours' counts and shares take in part of that weight.", "These states are calculated without spin–orbit coupling, which would split Rb 4p and Se 4p.", "The remaining notes are on the crystal's structure and ground state.", "In our tests on compounds of Rh, Ir, Pd, Pt or Au with oxygen or a halogen, the gap in r²SCAN was typically 30 to 50% narrower than HSE06's, which may itself be too wide."], "values": {"filled_shells": {"Rb 4p": {"electrons_per_atom": 6.0, "centre_eV": -9.15, "lower_mark_eV": -9.2, "upper_mark_eV": -9.0}, "Rh 4d": {"electrons_per_atom": 7.2, "centre_eV": -2.05, "lower_mark_eV": -6.4, "upper_mark_eV": -0.1}, "Se 4p": {"electrons_per_atom": 1.4, "centre_eV": -6.7, "lower_mark_eV": -7.9, "upper_mark_eV": -3.5}, "O 2p": {"electrons_per_atom": 4.8, "centre_eV": -3.73, "lower_mark_eV": -7.6, "upper_mark_eV": -1.7}}, "shares_within_0.3_eV_of_the_valence_band_top_percent": {"Rh 4d": 62, "O 2p": 36, "Se 4p": 1, "the rest": 2}, "shares_within_0.3_eV_of_the_conduction_band_bottom_percent": {"Rh 4d": 52, "O 2p": 30, "Se 4p": 3, "the rest": 14}, "shares_of_the_highest_filled_state_percent": {"Rh 4d": 60, "O 2p": 38, "Se 4p": 1, "the rest": 1}, "shares_of_the_lowest_empty_state_percent": {"Rh 4d": 50, "O 2p": 30, "Se 4p": 3, "the rest": 18}}, "structure": {"cell": {"a": 4.911, "c": 26.084}, "sites": [["Rb", "3a", 0, 0, 0], ["Rh", "3b", 0, 0, 0.5], ["Se", "6c", 0, 0, 0.2328], ["O", "6c", 0, 0, 0.2949], ["O", "18f", -0.0029, 0.3454, 0.12]], "relaxed_in": "r²SCAN", "starting_structure": "a calculated one from the Alexandria database"}, "ground_state": {"method": "r²SCAN", "program": "our DFT code", "energy_above_hull_meV_per_atom": 3, "magnetic_order": "none"}, "notes_on_the_results": {"notes": ["The highest energy at which Rb 4p holds most of the states is −9.06 eV, and the next band begins 1.00 eV above that."]}, "run_times": {"this_property": ["Our DFT code, r²SCAN single point with density of states (12 atoms, 6×6×6 k-mesh, 13×13×13 k-mesh for the density of states): 34 s on 16 vCPUs (Intel Xeon)."]}}